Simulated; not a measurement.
{"formula": "Cu4Au4In", "space_group": "I4/m", "property": "relaxed structure and formation energy", "method": {"name": "r²SCAN", "program": "dft", "known_error": "On alloys and other crystals with few anions or none in our tests, it missed measured formation enthalpies by 0.05 eV per atom and volumes by 1.5% on average. Its competing phases and elements may have used any of our builds. Put on one zero, their energies agreed within 0.13 meV per atom in nine of ten, but about one magnetic run in fifty ended in another state."}, "notes": ["A learned potential took the relaxation's first steps, and DFT finished it. No distortion of lower symmetry was looked for, except any that an order of spins or orbitals brings, so the crystal may be unstable against one.", "The values with spin–orbit coupling rest on a further run, with no atom moved. All the others leave it out.", "The hull is built from a list of measured and predicted phases of these elements, in the same method. Most of those were relaxed by a learned potential and then loosely by DFT, which in a few left the potential's cell as it was.", "In our tests the cohesive energies of 22 transition metals missed by 0.4 eV per atom on average, and a compound carries its elements' errors in proportion.", "The states at the Fermi level are averaged over about 0.1 eV.", "The formation energy is relative to fcc Cu, fcc Au and tetragonal In.", "Our list of phases has no other structure of this formula, so none was compared."], "structure": {"cell": {"a": 8.032, "c": 4.344}, "sites": [["Cu", "8h", 0.0387, 0.3584, 0], ["Au", "8h", 0.2901, 0.6379, 0], ["In", "2a", 0, 0, 0]], "relaxed_in": "r²SCAN", "before_relaxation": {"source": "a calculated one from the Alexandria database", "space_group": "I4/m", "cell": {"a": 8.398, "c": 4.102}, "sites": [["Cu", "8h", 0.0133, 0.3534, 0], ["Au", "8h", 0.3089, 0.6525, 0], ["In", "2a", 0, 0, 0]]}}, "values": {"formation_energy_eV_per_atom": -0.038, "energy_above_hull_meV_per_atom": 63, "cohesive_energy_eV_per_atom": 3.56, "band_gap_eV": 0.0, "states_at_fermi_level_per_eV_per_atom": 0.22, "unenhanced_sommerfeld_coefficient_mJ_per_K2_per_mol_of_atoms": 0.52, "density_g_per_cm3": 13.71, "volume_Å3_per_atom": 15.57, "magnetic_order": "none", "formation_energy_with_spin_orbit_eV_per_atom": -0.047, "band_gap_with_spin_orbit_eV": 0.0, "states_at_fermi_level_with_spin_orbit_per_eV_per_atom": 0.22, "dimensions_of_bonding": 3, "is_polar": false, "nearest_neighbours_Å": {"Cu–Cu": 2.36, "Cu–Au": 2.6, "Cu–In": 2.9}, "neighbours": {"Cu": "5 Cu (1 at 2.36 and 4 at 2.74 Å), 5 Au (4 at 2.60 to 2.65 and 1 at 3.02 Å) and 1 In at 2.90 Å", "Au": "5 Cu (4 at 2.60 to 2.65 and 1 at 3.02 Å), 4 Au (2 at 2.85 and 2 at 2.89 Å) and 2 In at 2.96 Å", "In": "4 Cu at 2.90 Å and 8 Au at 2.96 Å [distorted cuboctahedron]"}, "lowest_mixture_of_other_formulas": [{"formula": "CuAu", "space_group": "P4/mmm", "share_of_atoms": 0.556, "formation_energy_eV_per_atom": -0.055, "structure_is_from": "the Materials Project"}, {"formula": "Cu3Au", "space_group": "Pm-3m", "share_of_atoms": 0.222, "formation_energy_eV_per_atom": -0.041, "structure_is_from": "the Materials Project"}, {"formula": "AuIn", "space_group": "Cmcm", "share_of_atoms": 0.222, "formation_energy_eV_per_atom": -0.28, "structure_is_from": "our own calculations"}], "energy_above_that_mixture_meV_per_atom": 63}, "notes_on_the_results": {"notes": ["No lower state came from starting with parallel spins."]}, "run_times": {"relaxation_and_ground_state": ["The learned potential PET-MAD, first guess at the structure, which DFT may not use (9 atoms): 17 s on 4 vCPUs (AMD EPYC).", "r²SCAN single point, 5 runs (9 atoms): from 13 s (81 k-points, spin-polarised) to 29 s (648 k-points) on 4 vCPUs (Intel Xeon), summing to 99 s.", "r²SCAN relaxation, 2 runs (9 atoms, 320 k-points): 8 s (2 steps) and 15 s (15 steps) on 16 vCPUs.", "r²SCAN single point with band energies (9 atoms, 320 k-points, bands at 201 k-points): 9 s on 16 vCPUs (AMD EPYC).", "r²SCAN single point with density of states (9 atoms, 192 k-points, 1,536-point k-mesh for the density of states): 16 s on 16 vCPUs (Intel Xeon).", "r²SCAN+SOC single point with density of states (9 atoms, 192 k-points, 1,536-point k-mesh for the density of states): 56 s on 16 vCPUs (Intel Xeon).", "Together these used 35 vCPU-minutes."]}}